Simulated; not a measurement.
{"formula": "La5SnSi2", "space_group": "I4/mcm", "property": "phonon-limited electrical resistivity", "method": {"name": "An attempt at harmonic phonons and their coupling to the electrons by linear response in r²SCAN, without spin–orbit coupling", "program": "dft", "known_error": "In our tests, several metals that have been made had an imaginary phonon in PBEsol, and of the 48 that didn't, three had one in r²SCAN."}, "notes": ["The run wasn't on the structure given, but on the one to which it relaxes again in r²SCAN without moments.", "The remaining notes are on the crystal's structure and ground state.", "r²SCAN can give a metal moments that are too large, or that the real one lacks, and can choose the wrong order."], "values": {"resistivity_300K_microohm_cm": null}, "structure": {"cell": {"a": 8.139, "c": 14.703}, "sites": [["La", "4c", 0, 0, 0], ["La", "16l", 0.1757, 0.6757, 0.1402], ["Sn", "4a", 0, 0, 0.25], ["Si", "8h", 0.3877, 0.8877, 0]], "relaxed_in": "r²SCAN", "starting_structure": "a calculated one from the Alexandria database"}, "ground_state": {"method": "r²SCAN", "program": "dft", "energy_above_hull_meV_per_atom": 0, "magnetic_order": "ferromagnetic"}, "notes_on_the_results": {"notes": ["No value is given. The ground state has moments, which a run in PBEsol didn't keep, and this calculation is of the crystal without them.", "In r²SCAN it has an imaginary harmonic phonon, of 5.1i meV at Γ. The crystal may distort, or be held by its atoms' own motion, or the functional may be wrong. In that phonon, La has 100% of the atoms' mean square displacement. That displacement is 96% along c. Of the mean square motion between La and its nearest neighbours (Si and Sn), 2% is along the bonds and the rest across them."]}, "run_times": {"this_property": ["r²SCAN single point (16 atoms, 3×3×3 k-mesh): 10 s on 4 vCPUs (Intel Xeon).", "r²SCAN single point (16 atoms, 200 k-points): 33 s on 16 vCPUs (Intel Xeon).", "r²SCAN relaxation (16 atoms, 75 k-points, 5 steps): 13 s on 16 vCPUs (Intel Xeon).", "r²SCAN DFPT electron–phonon coupling with its ground state, Boltzmann resistivity and Eliashberg equations, stopped early after an imaginary phonon (16 atoms, 108 k-points, 4-point q-mesh): 7.5 min on 60 vCPUs (Intel Xeon).", "Together these used 7.7 vCPU-hours."]}}